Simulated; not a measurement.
{"formula": "Rb3NpGe2O8", "space_group": "C2/m", "property": "orbital make-up of the electronic states", "method": {"name": "r²SCAN+U (U = 1 eV on Np), with Löwdin's projections of the states", "program": "dft", "known_error": "We haven't tested it with a U on an f shell, and without a U another choice of orbitals often changes a share by 10 to 60% of itself, and typically moves a centre by 0.1 eV, or by 0.3 for an early metal's d and 0.7 for a metal's p."}, "notes": ["The DFT code projects the states on free atoms' orbitals, made orthogonal by Löwdin's method, and our own script averages over energy, so counts and shares are approximate.", "A shell's centre is the mean energy of the middle 80% of its filled states, over all its element's atoms, and its marks are the means around their 10% and 90% points. Its count includes its share of the bonds, so a formally empty shell has one too.", "What a shell has below the lowest energy that is counted, as in the 2s bands of N, O and F, is left out, so its count can be short.", "Energies are from the valence-band top, and states are counted down to −12 eV, or −17 for Rb 4p and Ge 4s. A shell may have gaps between its marks, so its centre is a mean and needn't be a level. Weight in a distant band can pull a mark far out, and the centre too.", "The U lowers the filled states of the shell that it acts on and raises the empty ones, so these figures depend on its size.", "In reality the 5f states of Np are much changed by spin–orbit coupling and by correlation, which are left out, so their figures are only a rough guide.", "The shares of the highest filled and the lowest empty state are means over any states that are degenerate with them. Those within 0.3 eV can differ, since a flatter band nearby can outweigh that state.", "The rest of the states lies in shells that aren't named, such as most elements' outer s, or in no orbital, as between the atoms. Most metals' empty p shells aren't projected on, so their neighbours' counts and shares take in part of that weight.", "The d shell of Np is wide enough to take in part of the neighbours' states, so its weight in the filled states can be too high.", "These states are calculated without spin–orbit coupling, which would split Rb 4p.", "The remaining notes are on the crystal's structure and ground state.", "The ground state's moments on neptunium are the spins alone, without the orbital moments that spin–orbit coupling brings. The real moments on neptunium, and their order, may be quite different, or they may vanish.", "With spin–orbit coupling a gap in r²SCAN+U is usually too narrow, so it needn't be nearer the real one than the gap without.", "r²SCAN+U can choose the wrong magnetic order, or give one to a crystal that really has none."], "caution": "The crystal's structure or ground state is in some doubt; see the notes after the results.", "values": {"filled_shells": {"Rb 4p": {"electrons_per_atom": 6.0, "centre_eV": -9.56, "lower_mark_eV": -10.0, "upper_mark_eV": -9.2}, "Np 6d": {"electrons_per_atom": 1.6, "centre_eV": -3.78, "lower_mark_eV": -6.6, "upper_mark_eV": -2.4}, "Np 5f": {"electrons_per_atom": 3.6, "centre_eV": -1.49, "lower_mark_eV": -3.8, "upper_mark_eV": -0.2}, "Ge 4s": {"electrons_per_atom": 0.5, "centre_eV": -6.98, "lower_mark_eV": -8.3, "upper_mark_eV": -5.2}, "Ge 4p": {"electrons_per_atom": 1.0, "centre_eV": -4.0, "lower_mark_eV": -6.0, "upper_mark_eV": -1.8}, "O 2p": {"electrons_per_atom": 4.9, "centre_eV": -2.42, "lower_mark_eV": -5.2, "upper_mark_eV": -0.7}}, "shares_within_0.3_eV_of_the_valence_band_top_percent": {"Np 5f": 75, "O 2p": 22, "the rest": 2}, "shares_within_0.3_eV_of_the_conduction_band_bottom_percent": {"Np 5f": 81, "O 2p": 14, "Ge 4p": 1, "Ge 4s": 1, "the rest": 3}, "shares_of_the_highest_filled_state_percent": {"Np 5f": 67, "O 2p": 31, "the rest": 2}, "shares_of_the_lowest_empty_state_percent": {"Np 5f": 73, "O 2p": 14, "Ge 4p": 3, "Ge 4s": 1, "the rest": 8}, "other_spins_edge_below_the_valence_band_top_eV": 0.35, "other_spins_edge_above_the_conduction_band_bottom_eV": 0.72, "top_and_bottom_have_opposite_spins": false}, "structure": {"cell": {"a": 9.747, "b": 5.866, "c": 8.5, "beta": 90.58}, "sites": [["Rb", "2a", 0, 0, 0], ["Rb", "4i", 0.3092, 0, 0.2128], ["Np", "2c", 0, 0, 0.5], ["Ge", "4i", 0.344, 0, 0.7079], ["O", "4i", 0.2066, 0, 0.566], ["O", "4i", 0.2791, 0, 0.8928], ["O", "8j", 0.0512, 0.2573, 0.3248]], "relaxed_in": "r²SCAN+U (U = 1 eV on Np)", "starting_structure": "a calculated one from the Alexandria database"}, "ground_state": {"method": "r²SCAN+U", "program": "dft", "energy_above_hull_meV_per_atom": 39, "magnetic_order": "ferromagnetic", "kind_of_order_is_decided_in_this_method": false}, "notes_on_the_results": {"notes": ["The highest energy at which Rb 4p holds most of the states is −9.14 eV, and the next band begins 1.40 eV above that.", "The remaining notes are on the crystal's structure and ground state.", "The crystal's relaxation moved far from the starting structure.", "The crystal's relaxation began in space group P-3m1 with 14 atoms in the primitive cell, and didn't keep that symmetry.", "The magnetic order is undecided, since the lowest states are too close to rank with confidence.", "The electrons with a U may settle in several states, and this is the lowest that a search found in this cell. An order of f orbitals can distort a crystal far more here than it really does."]}, "run_times": {"this_property": ["r²SCAN+U single point with density of states (14 atoms, 75 k-points, 847-point k-mesh for the density of states, spin-polarised): 35 s on 16 vCPUs (AMD EPYC)."]}}